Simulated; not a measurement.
{"formula": "MnAl2SeS3", "space_group": "P1", "property": "magnetic ground state among collinear orders", "method": {"name": "r²SCAN", "program": "dft", "known_error": "On insulators without a U in our tests, it told rightly whether a magnet has a net moment or is an antiferromagnet in 124 of 135, missed measured ordered moments by 0.4 μB on average, and gave an order to 9 of 22 that really have none. Its competing phases and elements may have used one too. Put on one zero, their energies agreed within 0.13 meV per atom in nine of ten, but about one magnetic run in fifty ended in another state."}, "notes": ["The moments are spins alone, and a site's is that within a sphere whose radius is about 0.4 of its atom's shortest bond."], "caution": "Some of these results are doubtful; see the notes after them.", "values": {"magnetic_order": "antiferromagnetic", "kind_of_order_is_decided_in_this_method": true, "net_moment_μB_per_formula_unit": 0.0, "site_moments_μB": {"Mn": [4.23, -4.23]}, "list_of_orders": [{"order": "the ground state's order (spins opposed in all of the Mn–Mn pairs at 5.49 Å, none at 5.56 Å, none at 6.44 Å and all at 6.49 Å)", "energy_meV_per_magnetic_atom": -5.1}, {"order": "spins opposed in none of the Mn–Mn pairs at 5.49 Å, all at 5.56 Å, all at 6.44 Å and all at 6.49 Å", "energy_meV_per_magnetic_atom": -4.8}, {"order": "spins opposed in none of the Mn–Mn pairs at 5.49 Å, all at 5.56 Å, none at 6.44 Å and none at 6.49 Å", "energy_meV_per_magnetic_atom": -4.5}, {"order": "spins opposed in all of the Mn–Mn pairs at 5.49 Å, none at 5.56 Å, all at 6.44 Å and none at 6.49 Å", "energy_meV_per_magnetic_atom": -4.2}, {"order": "parallel spins", "energy_meV_per_magnetic_atom": 0}]}, "structure": {"cell": {"a": 5.494, "b": 5.559, "c": 6.439, "alpha": 114.6, "beta": 114.72, "gamma": 90.59}, "sites": [["Mn", "1a", 0, 0, 0], ["Al", "1a", 0.2317, 0.7437, 0.4864], ["Al", "1a", 0.4859, 0.5074, 0.9936], ["Se", "1a", 0.5993, 0.1332, 0.7198], ["S", "1a", 0.1279, 0.6185, 0.7367], ["S", "1a", 0.3711, 0.4015, 0.2495], ["S", "1a", 0.8603, 0.8577, 0.2496]], "relaxed_in": "r²SCAN", "starting_structure": "a calculated one from the Open Quantum Materials Database"}, "ground_state": {"method": "r²SCAN", "program": "dft", "energy_above_hull_meV_per_atom": 4}, "notes_on_the_results": {"notes": ["By their coarse meshes of k-points, the list's energies can be several meV off.", "Spins are opposed in all of the Mn–Mn pairs at 5.49 Å and in none at 5.56 Å. The spins form alternating (100) layers, 4.9 Å apart.", "This is the lowest state found from eight collinear starts. The list's distances and energies, per Mn, are from rougher runs with fewer k-points, on the structure relaxed from parallel spins. With the full k-points, and relaxed only where that promised a gain, this state lies 5.0 meV per Mn below parallel spins. Relaxing this order promised next to no gain, so its structure is the one to which the parallel start relaxed. The list leaves out further states, from −3.1 up.", "Without a U, the gap in r²SCAN of a compound with moments on an open d shell can be several times too narrow."]}}